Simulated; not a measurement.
{"formula": "KAu4Sn2", "space_group": "I-4c2", "property": "plasma frequency and Fermi velocity", "method": {"name": "r²SCAN", "program": "The DFT code and BoltzTraP2 26.3.1", "known_error": "In our tests on 28 metals, its plasma frequencies missed the measured ones by 13% in the median and were mostly too high, most of all in the magnets Fe and FeSn, at 1.7 and 2.6 times the measured."}, "notes": ["BoltzTraP2 interpolated the bands from 1063 irreducible k-points. The sums over the Fermi surface are at 300 K, without spin–orbit coupling. The plasma frequency is Drude's, unscreened. All electrons are taken to have one mean free path λ, which isn't calculated. Correlations that make electrons heavier are left out."], "structure": {"cell": {"a": 8.979, "c": 8.21}, "sites": [["K", "4a", 0, 0, 0.25], ["Au", "16i", 0.1411, 0.3395, 0.1659], ["Sn", "8h", 0.1436, 0.6436, 0]], "relaxed_in": "r²SCAN", "starting_structure": "a measured one from the Crystallography Open Database"}, "values": {"plasma_frequency_eV": 4.56, "rms_fermi_velocity_1e5_m_per_s": 7.74, "resistivity_times_mean_free_path_1e-16_ohm_m2": 19.2, "lowest_plasma_frequency_eV": 4.09, "highest_plasma_frequency_eV": 5.37, "resistivity_times_mean_free_path_along_best_axis_1e-16_ohm_m2": 13.8, "resistivity_times_mean_free_path_along_worst_axis_1e-16_ohm_m2": 23.9}, "ground_state": {"method": "r²SCAN", "program": "dft", "energy_above_hull_meV_per_atom": 23, "magnetic_order": "none"}, "notes_on_the_results": {"notes": ["The plasma frequency is 4.09 eV in the ab plane and 5.37 along c, with a root mean square of 4.56. On their own k-mesh, these sums have 0.31 states per eV and atom at the Fermi level.", "The resistivity times λ is 23.9 × 10⁻¹⁶ Ω m² in the ab plane and 13.8 along c, with a harmonic mean of 19.2."]}, "run_times": {"this_property": ["r²SCAN single point with band energies, 10 runs (14 atoms, 144 k-points): from 14 s (bands at 30 k-points) to 1.8 min (bands at 532 k-points) on 16 vCPUs (AMD EPYC), summing to 10 min.", "BoltzTraP2, band interpolation and Boltzmann transport, 5 runs (14 atoms): from 7 s (6 bands, 30 irreducible k-points) to 16 s (6 bands, 1,063 irreducible k-points) on 4 vCPUs (Intel Xeon), summing to 52 s.", "Together these used 2.8 vCPU-hours."]}}